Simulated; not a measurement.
{"formula": "Pd7ZnBi2As2", "space_group": "C2/m", "property": "electric field gradients and quadrupole couplings", "method": {"name": "r²SCAN", "program": "dft", "known_error": "In our tests on 74 crystals, 83 quadrupole couplings of various elements lay typically 10% from the measured ones, and within 25% four times in five, though small ones can be far off."}, "notes": ["The gradients are for atoms at rest. Vzz is the tensor's principal value of largest size. A coupling is the size of eQVzz/h, for the isotope's tabulated quadrupole moment Q (Stone, IAEA, INDC(NDS)-0833, 2021, and for Bi arXiv:2503.19488). A site's number counts its element's sites in the structure's order. The gradients are calculated with harder PAW data than usual, which can change the gradients at elements other than Bi by about a tenth.", "Spin–orbit coupling is left out, which can move the gradients at and beside Bi. In our tests it moved some heavy elements' by next to nothing, and Bi's in Bi₂Se₃ by over half."], "caution": "Some of these results are doubtful; see the notes after them.", "values": {"sites": {"Pd1": {"Vzz_1e21_V_per_m2": null}, "Pd2": {"Vzz_1e21_V_per_m2": null}, "Pd3": {"Vzz_1e21_V_per_m2": null}, "Zn": {"Vzz_1e21_V_per_m2": null}, "Bi": {"Vzz_1e21_V_per_m2": -21.5, "asymmetry": 0.26, "Vzz_axis": "at 28° to its shortest bond (to Pd)", "isotope": "209Bi", "quadrupole_coupling_size_MHz": 219, "highest_NQR_line_MHz": 36.3}, "As": {"Vzz_1e21_V_per_m2": -6.51, "asymmetry": 0.09, "isotope": "75As", "quadrupole_coupling_size_MHz": 48.9, "highest_NQR_line_MHz": 24.5}}}, "structure": {"cell": {"a": 5.665, "b": 5.671, "c": 14.1, "beta": 96.75}, "sites": [["Pd", "2a", 0, 0, 0], ["Pd", "4i", 0.1286, 0, 0.4126], ["Pd", "8j", 0.21, 0.2501, 0.8659], ["Zn", "2b", 0, 0.5, 0], ["Bi", "4i", 0.3715, 0, 0.5992], ["As", "4i", 0.0698, 0, 0.2357]], "relaxed_in": "r²SCAN", "starting_structure": "a calculated one from the Alexandria database"}, "ground_state": {"method": "r²SCAN", "program": "dft", "energy_above_hull_meV_per_atom": 86, "magnetic_order": "none"}, "notes_on_the_results": {"notes": ["In 10²¹ V/m², Vzz comes out as −1.09 (asymmetry 0.19) at Pd1, −5.51 (asymmetry 0.91) at Pd2 and +2.66 (asymmetry 0.02) at Pd3. That isn't given as a value, since it's what is left of large parts that cancel, on which our codes have disagreed.", "In 10²¹ V/m², Vzz comes out as +0.13 (asymmetry 0.88) at Zn. That isn't given as a value, since it changes much with the k-points.", "By Löwdin's projections, Bi's p orbital along the axis of Vzz holds 1.08 electrons, and the two across it 0.98 each on average. These counts move charge from anions to cations, so they compare only between sites with like neighbours, and to about 0.03 electron. In our tests an imbalance of under 0.2 electron followed the gradient poorly.", "At As, a coarser mesh of k-points may change the gradient by up to a quarter, or by 0.04 × 10²¹ V/m² where it is small.", "Where the asymmetry is near 1, Vzz's sign and axis say little."]}, "run_times": {"this_property": ["r²SCAN single point with electric field gradients, 2 runs (12 atoms, 800 eV cutoff): 34 s (432 k-points) and 3.0 min (972 k-points) on 16 vCPUs.", "r²SCAN single point (12 atoms, 432 k-points): 35 s on 16 vCPUs (Intel Xeon).", "Together these used 66 vCPU-minutes."]}}